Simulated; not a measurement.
{"formula": "Sr2Zn3InGe4", "space_group": "P-4m2", "property": "Bader charges", "method": {"name": "r²SCAN, with Bader's analysis of the density", "program": "our DFT code", "known_error": "In our tests on over 100 crystals, our DFT code's and VASP's mean charges of an element differed by 0.01 e in the median, and by about 0.3 e at most, in perchlorates, where our DFT code's match a calculation with all the electrons."}, "notes": ["Sites are numbered by element in the order of the structure's list, and are given only where an element's atoms differ by 0.05 e or more.", "A Bader charge is not an oxidation state: in a salt it's usually smaller, and in an alloy it also counts how the atoms share the space.", "Our own script averages the atoms' charges, and gives any maximum of the density on a bond between two like atoms of a non-metal or metalloid to those atoms.", "Electrons between the atoms, as in an electride, count as an atom's unless the density has a maximum there."], "structure": {"cell": {"a": 4.498, "c": 10.661}, "sites": [["Sr", "2g", 0, 0.5, 0.2646], ["Zn", "1a", 0, 0, 0], ["Zn", "2g", 0, 0.5, 0.6217], ["In", "1b", 0.5, 0.5, 0], ["Ge", "1c", 0.5, 0.5, 0.5], ["Ge", "1d", 0, 0, 0.5], ["Ge", "2g", 0, 0.5, 0.8554]], "relaxed_in": "r²SCAN", "starting_structure": "a calculated one from the Alexandria database"}, "values": {"mean_charges_e": {"Sr": 1.41, "Zn": 0.06, "In": 0.25, "Ge": -0.81}, "charges_of_unlike_sites_e": {"Zn1": 0.12, "Zn2": 0.04, "Ge1": -0.64, "Ge2": -0.64, "Ge3": -0.98}, "mean_basin_volumes_Å3": {"Sr": 19.5, "Zn": 17.2, "In": 22.8, "Ge": 25.6}}, "ground_state": {"method": "r²SCAN", "program": "our DFT code", "energy_above_hull_meV_per_atom": 36, "magnetic_order": "none"}, "run_times": {"this_property": ["Our DFT code, r²SCAN single point with Bader charges (10 atoms, 384 k-points): 31 s on 4 vCPUs (AMD EPYC)."]}}